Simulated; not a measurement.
{"fragment": "SiH3SiH2SiH2", "formula": "Si3H7", "covered_by": "CH2CHCH2*, 7 in the cell, or 4.4 a nm²", "face": "MnP-type RhSi(011)", "about": "Part of a network of reactions for the thermal atomic layer deposition of RhSi on itself. The slab was cut from the crystal at rev-vdW-DF2's lattice (a = 5.570, b = 3.107, c = 6.393 Å), and is 7.0 Å thick, with its lowest 50% of atoms held and Si outermost. In rev-vdW-DF2 it had the lowest surface energy of 38 endings of 9 low-index faces that aren't polar, each in its smallest cell, at chemical potentials midway between those of the film's equilibria with its two neighbouring solids. In rev-vdW-DF2's tests of this slab with Cl, CO and an adatom, a finer k-mesh than the energies' moved an energy of adsorption by up to 0.02 eV (1.2%), and more held layers by 0.05 eV (3.8%), where the percentages are of those energies' mean size. The film is taken to be this form of the crystal, though it may grow in another, or be amorphous.", "method": "Plane-wave PAW DFT in our DFT code. rev-vdW-DF2 made the structures and vibrations, from starts that learned potentials proposed, and r²SCAN+rVV10, optB88-vdW and RPBE are single points on those structures. optB88-vdW is close kin to rev-vdW-DF2, so their agreement shows little. RPBE has no dispersion, so it binds large fragments too weakly, to the slab and to each other. A star marks what is adsorbed. Energies are electronic, with no zero-point energy unless they say so. PET-MAD ran with D3 dispersion. The slab is Rh48Si48, with its lowest 48 atoms held, in a cell of 1.58 nm² by 27.5 Å, with a dipole correction. Its k-mesh is 2×2 shifted for structures and 2×2 shifted for energies, which are extrapolated from a Gaussian smearing of 0.2 eV. Each energy had a search for lower electronic states. rev-vdW-DF2's also tested for a magnet, and the other methods have spin only where it found one. In a bond or a structure the slab's atoms are marked (s) and the layer's (l), and z is from the slab's highest atom under the layer alone. Atoms count as bonded within 1.22 times the sum of their covalent radii plus 0.1 Å, and hollows of different stacking aren't told apart. Wavenumbers are with the slab held still, so by the reduced mass the stretch of a bond to one of its atoms is too low, by up to about half where that atom is much the lighter. The layer is held still too, so the stretch of a heavy atom's bond to one of its light atoms can be several times too low. The layer's copies are spectators, and whatever the equation names is added to them. Every structure has that same count, which stay whole on the slab but are arranged anew, and its energy is taken against the layer alone, as its own search arranged it, which needn't be the lowest way. What is added can squeeze the spectators into the rest of a small cell, which can cost more than on a wide face at this coverage. Only a metal atom that is added, bare or in a complex, may bond to spectators, and not if one of its ligands is their like. Any other bond to one counts as another species, and so as another step. Whether such a layer would form, or last at a process's temperature, isn't tested here.", "the_layer_alone_in_rev-vdW-DF2": {"copies_by_their_bonds": {"C to 1 Si": 4, "C to 1 Rh (×2); C to 1 Si": 2, "C to 1 Rh; C to 1 Si (×2)": 1}}, "known_errors": ["Against 9 binding energies of H, O and small molecules on Ru, Rh and Ir, derived from measurements, the mean absolute error was 0.33 eV (29% of the mean size) in rev-vdW-DF2, 0.49 (43%) in r²SCAN+rVV10, 0.33 (29%) in optB88-vdW and 0.29 (25%) in RPBE. In rev-vdW-DF2, all of them were too strong. RPBE's error is mostly that of NH₃ and two alkanes, which it binds too weakly or not at all. In rev-vdW-DF2, 7 differences between them of over 0.2 eV (0.61 on average) were 25% off, and 100% had the right sign. So rev-vdW-DF2 missed our pass mark (0.2 eV and 25%, with differences under 50% off and 85% right in sign). Trends between faces are barely tested. No measured case had a halogen, a precursor or a large ligand, or was on Mo or a compound.", "That check is of clean faces. Among spectators only two values were checked, water's binding among O on Ru and CO's barrier to burning among O on Rh (with 0.44 of a layer, against the measured 0.5), and the mean absolute error was 0.18 eV (20% of the mean size) in rev-vdW-DF2, 0.33 (37%) in r²SCAN+rVV10, 0.18 (21%) in optB88-vdW and 0.27 (30%) in RPBE. These are too few for a pass.", "A lower arrangement may exist. A fragment that is no step's reactant has seldom had such a start.", "Of 161 random states and tops on covered faces, a search twice as long from another seed found one lower by over 0.1 eV for 29 (18%), by 1.12 eV at most, and only a higher one for 25. It found one for 1 of the 2 that had none.", "In 14 random cases with no spin in the narrower cells, VASP's r²SCAN+rVV10 gave the saddles' heights over their two ends within 0.008 eV of this program's on average (1.0% of their mean size), and 0.04 eV at worst."], "search": "The learned potential PET-MAD relaxed 64 starts, and then 32 changes to the lowest. Some were set aside, as it bonded to a spectator (8 starts); it broke up (8 starts); a spectator rose out of contact with the slab (3 starts); two spectators came within bonding distance (1 start). Another learned potential relaxed the lowest again. DFT relaxed 3 of the proposed structures.", "reaction": "3 SiH4(g) → SiH3SiH2SiH2* + 2.5 H2(g)", "its_energy_eV": {"covered": {"rev-vdW-DF2": -1.27, "r²SCAN+rVV10": -1.47, "optB88-vdW": -0.84, "RPBE": 0.5, "range": "1.97 eV, 193% of their mean size (0.63 eV without RPBE)", "signs": "differ, but only by RPBE's"}, "clean": {"rev-vdW-DF2": -1.84, "r²SCAN+rVV10": -2.03, "optB88-vdW": -1.54, "RPBE": -0.47}}, "rise_from_the_clean_face_eV": {"rev-vdW-DF2": 0.57, "r²SCAN+rVV10": 0.56, "optB88-vdW": 0.69, "RPBE": 0.97, "range": "0.41 eV, 59% of their mean size (0.13 eV without RPBE)", "signs": "agree"}, "in_rev-vdW-DF2": {"bonded": "Si to 2 Rh and 1 Si (×2); H to 1 Rh (×3)", "bonded_on_the_clean_face": "Si to 2 Rh (×2); Si to 1 Rh and 1 Si; H to 1 Si; H to 1 Rh", "bonds_to_the_slab_Å": {"Si1–Rh(s)": [2.36, 2.43], "Si1–Si(s)": [2.71], "H2–Rh(s)": [1.7], "Si4–Rh(s)": [2.34, 2.58], "Si4–Si(s)": [2.83], "H5–Rh(s)": [1.66], "H6–Rh(s)": [1.68]}, "own_bonds_Å": {"Si1–H2": 1.74, "Si1–H3": 1.5, "Si1–Si4": 2.38, "Si4–H5": 1.73, "Si4–Si7": 2.37, "Si7–H8": 1.5, "Si7–H9": 1.49, "Si7–H10": 1.5}, "bader_charge_e": 0.44, "bader_charges_e": {"Si1": 1.25, "Si4": 0.73, "Si7": 1.96}, "work_function_eV": {"the_layer_alone": 4.34, "with_it": 4.22}, "wavenumbers_cm-1": "99 108 142 189 229 258 259 315 400 403 453 468 496 503 519 542 623 651 838 908 916 999 1029 1565 1638 1652 2070 2124 2139 2151", "to_the_nearest_spectators_Å": ["H5–H(l) 2.22", "Si7–H(l) 2.64", "Si1–H(l) 2.95"], "structure_Å": "Si1 0.00 0.00 0.94; H2 -1.33 1.11 0.97; H3 0.57 0.50 2.24; Si4 -1.43 -1.89 1.16; H5 -3.06 -1.42 0.86; H6 -1.51 -3.78 0.94; Si7 -1.84 -2.07 3.48; H8 -2.77 -0.95 3.87; H9 -2.44 -3.35 3.96; H10 -0.55 -1.82 4.18; Rh(s) 1.27 0.08 -1.05; Rh(s) -1.36 1.12 -0.73; Si(s) 1.15 -2.28 0.04; Rh(s) -3.02 -1.34 -0.79; Rh(s) -0.96 -3.37 -0.60; H(l) -4.00 0.02 2.26; H(l) -4.22 -2.53 2.44; H(l) 0.12 2.74 2.03"}, "doubts": ["Some of these results are doubtful; see the notes after them."], "notes_on_the_results": {"doubts": ["SiH3SiH2SiH2* is 0.65 eV higher in rev-vdW-DF2 in the lowest pose found with no bond past the usual limit."]}, "run_times": ["a search for a fragment's layers with the learned potential PET-MAD (208 atoms): 9,397 s on 16 vCPUs (AMD EPYC).", "anneals by molecular dynamics, and relaxations with a learned potential, and not DFT (152 atoms): 125 s on one shared H100.", "relaxations with a learned potential, and not DFT, 2 runs (152 to 162 atoms): 2 to 3 s each on one shared H100.", "rev-vdW-DF2 relaxation of a slab in our DFT code, 8 runs (152 to 162 atoms): 181 to 1,382 s each on 16 vCPUs (AMD EPYC, Intel Xeon).", "rev-vdW-DF2 single point on a slab in our DFT code, with a search for lower electronic states, 4 runs (152 to 162 atoms): 73 to 1,055 s each on 16 vCPUs (AMD EPYC, Intel Xeon).", "a search for a fragment's poses with the learned potential PET-MAD (106 atoms): 856 s on 16 vCPUs (AMD EPYC).", "a search for a fragment's poses among spectators with the learned potential PET-MAD (162 atoms): 1,145 s on 16 vCPUs (AMD EPYC).", "r²SCAN+rVV10 single point on a slab in our DFT code, with a search for lower electronic states, 2 runs (152 to 162 atoms): 179 to 274 s each on 16 vCPUs (AMD EPYC).", "optB88-vdW single point on a slab in our DFT code, with a search for lower electronic states, 2 runs (152 to 162 atoms): 48 to 87 s each on 16 vCPUs (AMD EPYC, Intel Xeon).", "RPBE single point on a slab in our DFT code, with a search for lower electronic states, 2 runs (152 to 162 atoms): 36 to 46 s each on 16 vCPUs (AMD EPYC).", "rev-vdW-DF2 force constants of an adsorbate by finite differences in our DFT code, 2 runs (162 atoms): 798 to 894 s each on 16 vCPUs (Intel Xeon)."]}